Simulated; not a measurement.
{"formula": "Nb4Sn2C", "space_group": "Pbam", "property": "relaxed structure and formation energy", "method": {"name": "r²SCAN", "program": "dft", "known_error": "On alloys and other crystals with few anions or none in our tests, it missed measured formation enthalpies by 0.05 eV per atom and volumes by 1.5% on average. Its competing phases and elements may have used any of our builds. Put on one zero, their energies agreed within 0.13 meV per atom in nine of ten, but about one magnetic run in fifty ended in another state."}, "notes": ["A learned potential took the relaxation's first steps, and DFT finished it. No distortion of lower symmetry was looked for, except any that an order of spins or orbitals brings, so the crystal may be unstable against one.", "The values with spin–orbit coupling rest on a further run, with no atom moved. All the others leave it out.", "The hull is built from a list of measured and predicted phases of these elements, in the same method. Most of those were relaxed by a learned potential and then loosely by DFT, which in a few left the potential's cell as it was.", "In our tests the cohesive energies of 22 transition metals missed by 0.4 eV per atom on average, and a compound carries its elements' errors in proportion.", "The states at the Fermi level are averaged over about 0.1 eV.", "A label such as Nb1 counts that element's sites, in the structure's order.", "Our list of phases has no other structure of this formula, so none was compared.", "r²SCAN puts grey tin, the reference for Sn, about 0.1 eV per atom too far below white tin, the metal (against the real difference in Mehl et al., arXiv:2010.07168). So a metal's formation energy can be about 0.1 eV too high for each Sn atom, as our fit to measured intermetallics also finds, with a wide scatter. That changes its energy above the hull only where elemental Sn is a competing phase."], "structure": {"cell": {"a": 7.298, "b": 10.293, "c": 3.318}, "sites": [["Nb", "4g", 0.1658, 0.0793, 0], ["Nb", "4h", 0.1277, 0.8099, 0.5], ["Sn", "4g", 0.0663, 0.366, 0], ["C", "2b", 0, 0, 0.5]], "relaxed_in": "r²SCAN", "before_relaxation": {"source": "a calculated one from the Alexandria database", "space_group": "Pbam", "cell": {"a": 7.405, "b": 10.312, "c": 3.307}, "sites": [["Nb", "4g", 0.1687, 0.0773, 0], ["Nb", "4h", 0.1316, 0.811, 0.5], ["Sn", "4g", 0.0636, 0.3645, 0], ["C", "2b", 0, 0, 0.5]]}}, "values": {"formation_energy_eV_per_atom": -0.319, "energy_above_hull_meV_per_atom": 47, "cohesive_energy_eV_per_atom": 6.01, "band_gap_eV": 0.0, "states_at_fermi_level_per_eV_per_atom": 0.48, "unenhanced_sommerfeld_coefficient_mJ_per_K2_per_mol_of_atoms": 1.14, "density_g_per_cm3": 8.28, "volume_Å3_per_atom": 17.8, "magnetic_order": "none", "formation_energy_with_spin_orbit_eV_per_atom": -0.321, "band_gap_with_spin_orbit_eV": 0.0, "states_at_fermi_level_with_spin_orbit_per_eV_per_atom": 0.49, "dimensions_of_bonding": 3, "is_polar": false, "nearest_neighbours_Å": {"Nb–C": 2.17, "Nb–Sn": 2.83}, "neighbours": {"Nb1": "2 C at 2.21 Å (97° apart), 9 Nb at 2.92 to 3.32 Å and 3 Sn (1 at 2.94, 1 at 2.98 and 1 at 3.04 Å)", "Nb2": "1 C at 2.17 Å, 4 Sn (2 at 2.83 and 2 at 2.84 Å) and 8 Nb at 2.94 to 3.32 Å", "Sn": "7 Nb at 2.83 to 3.04 Å and 3 Sn (1 at 2.92 and 2 at 3.32 Å)", "C": "6 Nb (2 at 2.17 and 4 at 2.21 Å) [CNb₆ octahedron, angles 83 to 97°]"}, "lowest_mixture_of_other_formulas": [{"formula": "Nb2SnC", "space_group": "P6_3/mmc", "share_of_atoms": 0.571, "formation_energy_eV_per_atom": -0.486, "structure_is_from": "the Materials Project"}, {"formula": "Nb3Sn", "space_group": "Pm-3n", "share_of_atoms": 0.254, "formation_energy_eV_per_atom": -0.226, "structure_is_from": "the Materials Project"}, {"formula": "Nb6Sn5", "space_group": "Immm", "share_of_atoms": 0.175, "formation_energy_eV_per_atom": -0.183, "structure_is_from": "the Materials Project"}], "energy_above_that_mixture_meV_per_atom": 47}, "notes_on_the_results": {"notes": ["The formation energy is relative to bcc Nb, grey Sn and graphite.", "No lower state came from starting with parallel spins."]}, "run_times": {"relaxation_and_ground_state": ["The learned potential PET-MAD, first guess at the structure, which DFT may not use (14 atoms): 13 s on 4 vCPUs (Intel Xeon).", "r²SCAN single point, 2 runs (14 atoms): 10 s (40 k-points, spin-polarised) and 10 s (144 k-points, light settings) on 4 vCPUs (AMD EPYC).", "r²SCAN single point, 3 runs (14 atoms): from 8 s (144 k-points, spin-polarised, light settings) to 19 s (384 k-points) on 16 vCPUs (Intel Xeon), summing to 42 s.", "r²SCAN relaxation, 2 runs (14 atoms): 11 s (162 k-points, 8 steps) and 16 s (384 k-points, 7 steps) on 16 vCPUs (AMD EPYC).", "r²SCAN single point with band energies (14 atoms, 192 k-points, bands at 186 k-points): 12 s on 16 vCPUs (AMD EPYC).", "r²SCAN single point with density of states (14 atoms, 72 k-points, 576-point k-mesh for the density of states): 26 s on 16 vCPUs (Intel Xeon).", "r²SCAN+SOC single point with density of states (14 atoms, 72 k-points, 576-point k-mesh for the density of states): 23 s on 16 vCPUs (AMD EPYC).", "Together these used 37 vCPU-minutes."]}}